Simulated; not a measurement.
{"formula": "TiS2", "space_group": "R-3m", "property": "refractive index and optical absorption", "method": {"name": "r²SCAN+rVV10 by independent particles, moved to HSE06's gap, without excitons, local fields, phonons or spin–orbit coupling", "program": "dft", "known_error": "In our tests on 54 crystals with direct gaps over 1.2 eV, it missed the refractive index measured below the gap by 3% on average, while Abbe numbers were about a quarter too high, and absorption near the edge was often only half the measured."}, "notes": ["Local fields would lower the index and the absorption most for light polarised perpendicular to its layers. In our tests on four layered semiconductors, that index less the one within the layers was 0.2 to 0.6 too high, so a large birefringence may be half the real one, and a small one many times too small or of the wrong sign.", "Coordinates of k are in the reciprocal axes of the conventional cell."], "caution": "Some of these results are doubtful; see the notes after them.", "structure": {"cell": {"a": 3.41, "c": 18.91}, "sites": [["Ti", "3a", 0, 0, 0], ["S", "6c", 0, 0, 0.4076]], "relaxed_in": "r²SCAN+rVV10", "starting_structure": "a calculated one from the Materials Project"}, "values": {"refractive_index_at_long_wavelengths": 3.54, "electronic_permittivity": 12.5, "refractive_index_at_589_nm": 3.87, "refractive_index_at_589_nm_by_polarisation": {"across c": 4.21, "along c": 3.09}, "birefringence_at_long_wavelengths": 0.976, "birefringence_at_589_nm": 1.117, "abbe_number": null, "onset_of_direct_absorption_at_1_per_μm_eV": 1.16, "onset_above_band_gap_eV": 0.5, "onset_of_direct_absorption_at_10_per_μm_eV": 1.23, "direct_absorption_at_589_nm_per_μm": 23, "efficiency_of_an_ideal_solar_cell_0.5_μm_thick_by_direct_absorption_percent": 14.3}, "measured": ["Measured on TiS2 (P-3m1): electronic permittivity 13.7 (in the basal plane, infrared reflectivity).", "Measured on TiS2 (P-3m1): refractive index 3.79 (at 589 nm, only one index listed).", "Measured on TiS2 (P-3m1): refractive index 3.7."], "ground_state": {"method": "r²SCAN+rVV10", "program": "dft", "energy_above_hull_meV_per_atom": 27, "magnetic_order": "none"}, "notes_on_the_results": {"notes": ["Every transition is moved up by 0.55 eV, which makes the least direct gap 1.16 eV, as in HSE06. The band gap in HSE06 is 0.65 eV, and without phonons nothing is absorbed between the two.", "The transition across r²SCAN+rVV10's least direct gap, at the zone-boundary point k = (0, 0, 1.5), is allowed: its Kane energy 2|p|²/m is 2.0 eV, as a mean over polarisations (3.1 across c and 0.00 along c). Several states lie at each end, and the Kane energy is summed over those at one end.", "Some polarisation reaches 1 per μm at 1.16 eV, and at 1.57 eV all of them do, a spread of 0.41 eV. By axis, it is first reached at 1.16 eV across c and 1.57 eV along c.", "Up to 8 eV, the mean ε₂, smoothed, has peaks of 24 at 2.5 eV and 11 at 5.1 eV.", "Light of 589 nm lies above the direct gap, so the index there is the real part of a complex one, which we haven't tested and which can change fast with the wavelength. The mean index doesn't rise from 656 nm to 486, where it is 3.74 and 3.26, so it has no Abbe number.", "Sunlight (AM1.5G) offers 61.1 mA/cm² above the band gap of 0.65 eV, of which a film 500 nm thick on a mirror, with no reflection at its front, absorbs 42.1. With only the radiative loss of a perfect absorber with that gap, a film's efficiency would be 14.3%. That counts only direct absorption. With so indirect a gap a real film also absorbs with a phonon's help, as silicon does, and could be far more efficient.", "The onsets share the error of HSE06's gap. In our tests on 27 semiconductors to which it gave under 1 eV, HSE06 missed the measured gap by 0.2 eV on average.", "The remaining notes are on the crystal's structure and ground state.", "The crystal's relaxation moved far from the starting structure.", "The crystal lies 27 meV per atom above another structure of this formula, one from the Materials Project in space group P-3m1.", "In r²SCAN+rVV10, a gap as narrow as this crystal's is often half the real one, or less."]}, "run_times": {"this_property": ["HSE06 single point with band energies (3 atoms, 256 k-points, bands at 1 k-point): 12 s on 16 vCPUs (AMD EPYC).", "HSE06 single point (3 atoms, 256 k-points): 9 s on 16 vCPUs (AMD EPYC).", "r²SCAN+rVV10 single point with independent-particle optics, 2 runs (3 atoms, 500 k-points): 7 s (1 k-point for the optics, 11 empty bands) and 55 s (18 empty bands) on 4 vCPUs (Intel Xeon).", "Together these used 9.7 vCPU-minutes."]}}